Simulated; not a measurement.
{"formula": "SrRhPt", "space_group": "Imma", "property": "surface energy and work function", "of": {"face": "(1 0 1)", "terminations": ["Rh, with Sr at 0.56 Å beneath it as cut", "Sr, with RhPt2 at 1.68 Å beneath it as cut"]}, "method": {"name": "r²SCAN on a slab", "program": "dft", "known_error": "In our r²SCAN tests, work functions were 0.2 eV too low on average and up to 0.7 (37 faces of 16 crystals), and five elements' mean surface energies within 21% of measurement; compounds' are untested."}, "notes": ["The surface stress is rough: in our test on one face of a metal, it went from 0.8 to 1.9 N/m with the mesh and the thickness.", "The slab's two sides differ, so its energy and stress are their means, and any pair of numbers is in the order of the terminations.", "The slab is bare and stoichiometric. A learned potential (PET-OMat) chose its cut and starting positions, from which r²SCAN relaxed it, with its middle held. A reconstruction may have been missed, and no other thickness was tried.", "The values leave out spin–orbit coupling."], "structure": {"cell": {"a": 5.46, "b": 5.47, "c": 7.77}, "sites": [["Sr", "4e", 0, 0.25, 0.6241], ["Rh", "4c", 0.25, 0.25, 0.25], ["Pt", "4a", 0, 0, 0]], "relaxed_in": "r²SCAN", "starting_structure": "a calculated one from the Alexandria database", "slab": {"atoms": 24, "thickness_A": 17.9, "surface_cell": {"a": 5.48, "b": 5.48, "gamma": 120.1}}}, "values": {"mean_surface_energy_J_per_m2": 1.3, "work_function_eV": [2.77, 1.79], "mean_tensile_surface_stress_averaged_over_directions_N_per_m": 2.4, "outer_atoms_move_out_from_slab_middle_A": [{"Rh": -0.22}, {"Sr": -0.06}]}, "ground_state": {"method": "r²SCAN", "program": "dft", "energy_above_hull_meV_per_atom": 0, "magnetic_order": "none"}, "notes_on_the_results": {"notes": ["The cut breaks 19.2 Sr–Rh (3.21 Å), 15.4 Sr–Pt (3.20 Å), 11.5 Sr–Sr (3.35 to 3.36 Å), 7.7 Rh–Pt (2.74 Å) and 3.8 Rh–Rh (2.73 Å) bonds per nm², for the two new faces together.", "Another cut of this face gives 1.27 J/m²."]}, "run_times": {"this_property": ["The learned potential PET-OMat, first guess at the structure, which DFT may not use (6 atoms): 9 s on 4 vCPUs (AMD EPYC).", "The learned potential PET-OMat, screening and relaxations of candidate slabs, 3 runs (at most 112 atoms): from 45 s (1 face) to 4.3 min (12 faces) on 16 vCPUs (AMD EPYC), summing to 6.1 min.", "r²SCAN relaxation in a fixed cell, 7 runs (cell with vacuum): from 40 s (36 atoms, 28 k-points, 5 steps) to 1.7 min (48 atoms, 28 k-points, 5 steps) on 16 vCPUs, summing to 7.8 min.", "r²SCAN single point, 12 runs: from 21 s (18 atoms, 100 k-points, cell with vacuum) to 2.0 min (48 atoms, 60 k-points, cell with vacuum) on 16 vCPUs, summing to 9.8 min.", "r²SCAN single point, 2 runs (6 atoms, 1,500 k-points): 55 to 86 s each on 4 vCPUs (Intel Xeon).", "Together these used 6.5 vCPU-hours.", "These runs were for 7 cuts of its faces together."]}}